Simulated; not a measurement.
{"formula": "ZrFe2BC", "space_group": "Cmcm", "property": "relaxed structure and formation energy", "method": {"name": "r²SCAN", "program": "dft", "known_error": "On magnetic metals in our tests, it missed measured formation enthalpies by 0.08 eV per atom and volumes by 2% on average. Its competing phases and elements may have used any of our builds. Put on one zero, their energies agreed within 0.13 meV per atom in nine of ten, but about one magnetic run in fifty ended in another state."}, "notes": ["A learned potential took the relaxation's first steps, and DFT finished it. No distortion of lower symmetry was looked for, except any that an order of spins or orbitals brings, so the crystal may be unstable against one.", "The hull is built from a list of measured and predicted phases of these elements, in the same method. Most of those were relaxed by a learned potential and then loosely by DFT, which in a few left the potential's cell as it was.", "In our tests the cohesive energies of 22 transition metals missed by 0.4 eV per atom on average, and a compound carries its elements' errors in proportion.", "The states at the Fermi level are averaged over about 0.1 eV.", "Our list of phases has no other structure of this formula, so none was compared.", "r²SCAN puts the magnetic metals Cr, Fe and Co too low in energy beside many of their compounds, so one that has been made can seem unstable, most of all where that element is among its competing phases. In our tests, the formation energies of CoSb, Co₂P, Zr₂Co, HfCo₂, FeGe, FeSi and Cr₃Si lay about 0.1 to 0.2 eV per atom above measured ones, but those of Pt's alloys with Cr or Fe (CrPt₃, FePt, FePt₃ and Fe₃Pt) lay about as far below.", "r²SCAN can give a metal moments that are too large, or that the real one lacks, and can choose the wrong order."], "caution": "Some of these results are doubtful; see the notes after them.", "structure": {"cell": {"a": 3.291, "b": 10.106, "c": 6.595}, "sites": [["Zr", "4c", 0, 0.4587, 0.25], ["Fe", "8f", 0, 0.1771, 0.0639], ["B", "4c", 0, 0.7372, 0.25], ["C", "4a", 0, 0, 0]], "relaxed_in": "r²SCAN", "before_relaxation": {"source": "a calculated one from the Alexandria database", "space_group": "Cmcm", "cell": {"a": 3.346, "b": 9.945, "c": 6.454}, "sites": [["Zr", "4c", 0, 0.4516, 0.25], ["Fe", "8f", 0, 0.1757, 0.0641], ["B", "4c", 0, 0.7337, 0.25], ["C", "4a", 0, 0, 0]]}}, "values": {"formation_energy_eV_per_atom": -0.398, "energy_above_hull_meV_per_atom": 149, "cohesive_energy_eV_per_atom": 6.16, "band_gap_eV": 0.0, "states_at_fermi_level_per_eV_per_atom": 0.36, "unenhanced_sommerfeld_coefficient_mJ_per_K2_per_mol_of_atoms": 0.84, "density_g_per_cm3": 6.84, "volume_Å3_per_atom": 10.97, "magnetic_order": "antiferromagnetic", "kind_of_order_is_decided_in_this_method": true, "net_moment_μB_per_formula_unit": 0.0, "dimensions_of_bonding": 3, "is_polar": false, "nearest_neighbours_Å": {"Fe–C": 1.84, "Fe–B": 2.14, "Zr–C": 2.37}, "neighbours": {"Zr": "4 C at 2.37 Å, 3 B (2 at 2.78 and 1 at 2.82 Å), 10 Fe (4 at 2.98, 4 at 3.01 and 2 at 3.10 Å) and 4 Zr (2 at 3.29 and 2 at 3.40 Å)", "Fe": "1 C at 1.84 Å, 3 B (2 at 2.14 and 1 at 2.24 Å), 3 Fe (2 at 2.36 and 1 at 2.46 Å) and 5 Zr (2 at 2.98, 2 at 3.01 and 1 at 3.10 Å) [FeCB₃ tetrahedron, angles 99 to 115°]", "B": "6 Fe (4 at 2.14 and 2 at 2.24 Å) and 3 Zr (2 at 2.78 and 1 at 2.82 Å)", "C": "2 Fe at 1.84 Å (180° apart) and 4 Zr at 2.37 Å"}, "lowest_mixture_of_other_formulas": [{"formula": "Fe2B", "space_group": "I4/mcm", "share_of_atoms": 0.6, "formation_energy_eV_per_atom": -0.243, "structure_is_from": "the Materials Project"}, {"formula": "ZrC", "space_group": "Fm-3m", "share_of_atoms": 0.4, "formation_energy_eV_per_atom": -1.003, "structure_is_from": "the Materials Project"}], "energy_above_that_mixture_meV_per_atom": 149}, "notes_on_the_results": {"notes": ["Through its 4 C, Zr shares edges with 4 Zr, and corners with 4 Zr (Zr–C–Zr 180°). That count leaves out Fe and B.", "The formation energy is relative to ω-Zr (lower in r²SCAN than its usual form), ferromagnetic bcc Fe, α-rhombohedral B and graphite.", "Against the structure on which the magnetic orders were first compared, the lowest one's relaxation strains the crystal by up to 1.9%."]}, "run_times": {"relaxation_and_ground_state": ["The learned potential PET-OMat, first guess at the structure, which DFT may not use (10 atoms): 16 s on 4 vCPUs (Intel Xeon).", "r²SCAN single point, 8 runs (10 atoms): from 9 s (400 k-points, light settings) to 46 s (400 k-points, spin-polarised, light settings) on 4 vCPUs, summing to 3.0 min.", "r²SCAN single point, 15 runs (spin-polarised): from 8 s (10 atoms, 400 k-points, light settings) to 39 s (20 atoms, 200 k-points, light settings) on 16 vCPUs, summing to 5.1 min.", "r²SCAN relaxation, 4 runs (spin-polarised): from 21 s (20 atoms, 180 k-points, 6 steps) to 60 s (20 atoms, 180 k-points, 7 steps) on 16 vCPUs, summing to 2.4 min.", "r²SCAN single point with band energies (20 atoms, 384 k-points, bands at 197 k-points, spin-polarised): 27 s on 16 vCPUs (AMD EPYC).", "Together these used 2.3 vCPU-hours."]}}